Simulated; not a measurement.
{"formula": "C7H19Cl2CuN3", "space_group": "P-1", "property": "orbital make-up of the electronic states", "method": {"name": "r²SCAN+rVV10, with Löwdin's projections of the states", "program": "our DFT code", "known_error": "In our tests on 61 crystals, our DFT code and VASP agreed within 0.05 eV on a centre and 1 point on a share nine times in ten, but another choice of orbitals often changes a share by 10 to 60% of itself, and typically moves a centre by 0.1 eV, or by 0.3 for an early metal's d and 0.7 for a metal's p."}, "notes": ["Our DFT code projects the states on free atoms' orbitals, made orthogonal by Löwdin's method, and our own script averages over energy, so counts and shares are approximate.", "A shell's centre is the mean energy of the middle 80% of its filled states, over all its element's atoms, and its marks are the means around their 10% and 90% points. Its count includes its share of the bonds, so a formally empty shell has one too.", "What a shell has below the lowest energy that is counted, as in the 2s bands of N, O and F, is left out, so its count can be short.", "Energies are from the valence-band top, and states are counted down to −12 eV. A shell may have gaps between its marks, so its centre is a mean and needn't be a level. Weight in a distant band can pull a mark far out, and the centre too.", "The shares of the highest filled and the lowest empty state are means over any states that are degenerate with them. Those within 0.3 eV can differ, since a flatter band nearby can outweigh that state.", "The rest of the states lies in shells that aren't named, such as most elements' outer s, or in no orbital, as between the atoms. Most metals' empty p shells aren't projected on, so their neighbours' counts and shares take in part of that weight.", "The remaining notes are on the crystal's structure and ground state.", "r²SCAN binds monovalent Cu in halides too weakly against divalent Cu and the metal, by 0.3 to 0.5 eV for each Cu atom in our tests against measurement. So it makes the real CuCl, CuBr and CuI unstable, and halides with less Cu too stable.", "Without a U, the gap in r²SCAN+rVV10 of a compound with moments on an open d shell can be several times too narrow.", "r²SCAN+rVV10 can choose the wrong magnetic order, or give one to a crystal that really has none."], "values": {"filled_shells": {"N 2p": {"electrons_per_atom": 3.8, "centre_eV": -5.79, "lower_mark_eV": -8.9, "upper_mark_eV": -1.9}, "H 1s": {"electrons_per_atom": 0.6, "centre_eV": -5.82, "lower_mark_eV": -9.9, "upper_mark_eV": -3.1}, "Cu 3d": {"electrons_per_atom": 9.4, "centre_eV": -2.12, "lower_mark_eV": -3.9, "upper_mark_eV": -0.6}, "C 2p": {"electrons_per_atom": 3.0, "centre_eV": -5.61, "lower_mark_eV": -8.9, "upper_mark_eV": -3.3}, "Cl 3p": {"electrons_per_atom": 5.7, "centre_eV": -1.75, "lower_mark_eV": -3.2, "upper_mark_eV": -0.8}}, "shares_within_0.3_eV_of_the_valence_band_top_percent": {"N 2p": 32, "Cu 3d": 31, "Cl 3p": 20, "H 1s": 7, "C 2p": 3, "the rest": 7}, "shares_within_0.3_eV_of_the_conduction_band_bottom_percent": {"Cu 3d": 52, "N 2p": 23, "Cl 3p": 11, "H 1s": 4, "C 2p": 1, "the rest": 8}, "shares_of_the_highest_filled_state_percent": {"N 2p": 36, "Cu 3d": 27, "Cl 3p": 20, "H 1s": 7, "C 2p": 4, "the rest": 7}, "shares_of_the_lowest_empty_state_percent": {"Cu 3d": 52, "N 2p": 23, "Cl 3p": 11, "H 1s": 4, "C 2p": 1, "the rest": 8}}, "structure": {"cell": {"a": 6.567, "b": 9.222, "c": 9.341, "alpha": 96.27, "beta": 102.92, "gamma": 90.46}, "sites": [["N", "2i", 0.1744, 0.0994, 0.4271], ["N", "2i", 0.211, 0.3354, 0.2376], ["N", "2i", 0.2566, 0.0861, 0.023], ["H", "2i", 0.0082, 0.3643, 0.474], ["H", "2i", 0.0141, 0.0918, 0.4003], ["H", "2i", 0.0445, 0.5265, 0.8109], ["H", "2i", 0.0617, 0.6901, 0.9344], ["H", "2i", 0.1059, 0.6983, 0.7561], ["H", "2i", 0.1076, 0.0915, 0.9598], ["H", "2i", 0.1424, 0.3395, 0.928], ["H", "2i", 0.1755, 0.1903, 0.6438], ["H", "2i", 0.2255, 0.4431, 0.6044], ["H", "2i", 0.2258, 0.0017, 0.4612], ["H", "2i", 0.2581, 0.5291, 0.3825], ["H", "2i", 0.2963, 0.5225, 0.1526], ["H", "2i", 0.2998, -0.018, 0.0008], ["H", "2i", 0.391, 0.4124, 0.9335], ["H", "2i", 0.3954, 0.1539, 0.8569], ["H", "2i", 0.4139, 0.2097, 0.5875], ["H", "2i", 0.4494, 0.3948, 0.4214], ["H", "2i", 0.4528, 0.8111, 0.9596], ["H", "2i", 0.499, 0.399, 0.2036], ["Cu", "2i", 0.2564, 0.1062, 0.2368], ["C", "2i", 0.0136, 0.6436, 0.8191], ["C", "2i", 0.1787, 0.3624, 0.507], ["C", "2i", 0.2439, 0.2139, 0.5518], ["C", "2i", 0.2817, 0.4117, 0.3896], ["C", "2i", 0.3059, 0.341, 0.9876], ["C", "2i", 0.3349, 0.4063, 0.1475], ["C", "2i", 0.3892, 0.1892, 0.9713], ["Cl", "2i", 0.1847, 0.8464, 0.2043], ["Cl", "2i", 0.3537, 0.8694, 0.6685]], "relaxed_in": "r²SCAN+rVV10", "starting_structure": "a measured one from the Crystallography Open Database"}, "ground_state": {"method": "r²SCAN+rVV10", "program": "our DFT code", "energy_above_hull_meV_per_atom": 120, "magnetic_order": "antiferromagnetic"}, "notes_on_the_results": {"notes": ["The remaining notes are on the crystal's structure and ground state.", "Its volume ends 5% smaller than in the measured structure from which it began. The calculation leaves out thermal and zero-point expansion."]}, "run_times": {"this_property": ["Our DFT code, r²SCAN+rVV10 single point with density of states (128 atoms, 36 k-points, 180-point k-mesh for the density of states, spin-polarised): 11 min on 16 vCPUs (Intel Xeon)."]}}